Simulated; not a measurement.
{"formula": "PtSeS", "space_group": "P2_1/m", "property": "band gap", "method": {"name": "HSE06, without phonons or spin–orbit coupling, but for the values that name the coupling", "program": "dft", "known_error": "In our tests on nine compounds of Pd, Pt or Ir without moments, none an oxide, fluoride or chloride, HSE06 missed the measured gap by 0.3 eV on average, either way."}, "notes": ["HSE06's band edges were sought on its k-mesh, at points where the ground state's bands lie at or near their edges, and where its own levels pointed to a narrower gap. So a place that symmetry doesn't fix is usually taken from those bands, and is only rough.", "The change that spin–orbit coupling makes to the gap is from HSE06 made self-consistent with it.", "Coordinates of k are in the reciprocal axes of the conventional cell."], "values": {"band_gap_eV": 0.68, "gap_type": "indirect", "valence_top_at": "Γ", "conduction_bottom_at": "near k = (0.3, 0.28, −0.28)", "least_direct_gap_eV": 1.18, "least_direct_gap_at": "near k = (0.16, 0.17, −0.2)", "band_gap_with_spin_orbit_eV": 0.73, "least_direct_gap_with_spin_orbit_eV": 1.21}, "structure": {"cell": {"a": 5.269, "b": 3.635, "c": 6.298, "beta": 90.3}, "sites": [["Pt", "2e", 0.0029, 0.25, 0.243], ["Se", "2e", 0.2472, 0.25, 0.5858], ["S", "2e", 0.7664, 0.25, 0.9174]], "relaxed_in": "r²SCAN+rVV10", "starting_structure": "a calculated one from the Alexandria database"}, "ground_state": {"method": "r²SCAN+rVV10", "program": "dft", "energy_above_hull_meV_per_atom": 8, "band_gap_eV": 0.35, "band_gap_with_spin_orbit_eV": 0.39, "magnetic_order": "none"}, "run_times": {"this_property": ["HSE06 single point with band energies, 2 runs (6 atoms): 8 s (32 k-points, bands at 2 k-points) and 18 s (144 k-points, bands at 8 k-points) on 16 vCPUs (AMD EPYC).", "HSE06 single point (6 atoms, 144 k-points): 16 s on 16 vCPUs (AMD EPYC).", "HSE06+SOC single point with band energies (6 atoms, 32 k-points, bands at 2 k-points): 39 s on 16 vCPUs (AMD EPYC).", "Together these used 22 vCPU-minutes."]}}